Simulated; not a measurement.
{"formula": "Mg8Ru", "space_group": "I4/mmm", "property": "optical response and colour of a metal", "method": {"name": "r²SCAN", "program": "dft", "known_error": "In our tests on 21 metals, its reflectance near 633 nm missed the measured one by 4 percentage points in the median, but by 19 to 28 in copper, TiN and AuAl₂, and in an earlier test by 38 in VN."}, "notes": ["The spectrum is that of independent particles, without local fields or spin–orbit coupling. The free electrons' damping isn't calculated, but taken as 0.1 eV. The transitions between bands are smeared by 0.1 eV, and their lifetimes, which would smooth peaks and dips, are left out.", "A reflectance is a flat surface's at normal incidence, and the colour is that of its mirror reflection in daylight. They and ε are means over polarisations. The film is free-standing and has that mean ε, and the sunlight is AM1.5G. The sphere is far smaller than the wavelength, and a value for a range is a mean over photon energy.", "The lowest plasmon is taken as the first energy at which ε₁ rises through zero with an ε₂ under 2, or under 5 if that zero is sharp. The strongest peak of energy loss can lie far higher. Over 8 eV ε₁ often grazes zero, so the plasmon can be many eV wide, and another zero could have counted. Its energy hasn't been tested against measurement."], "values": {"unscreened_plasma_energy_of_free_electrons_eV": 4.1, "least_unscreened_plasma_energy_over_polarisations_eV": 3.84, "polarisation_of_plasmon_and_onset": "along c", "lowest_plasmon_eV": 12.17, "interband_onset_eV": null, "reflectance_percent": {"450 nm": 74, "550 nm": 71, "633 nm": 68, "650 nm": 68}, "permittivity_at_633_nm": {"ε1": -12, "ε2": 33}, "interband_ε2": {"0.5 eV": 83, "0.75 eV": 60, "1 eV": 40, "1.25 eV": 33, "1.5 eV": 38, "2 eV": 31, "3 eV": 11, "5 eV": 2.2}, "plasmonic_quality_−ε1/ε2_at_633_nm": 0.35, "colour_CIELAB": {"L*": 87, "a*": 0, "b*": -3, "C*": 3}, "sunlight_absorbed_by_an_opaque_piece_percent": 31, "daylight_through_a_10_nm_film_percent": 14, "width_of_hyperbolic_range_eV": 0.0, "absorption_of_a_small_sphere_in_water_um2_per_um3": {"400 to 700 nm": 10, "700 to 1350 nm": 3.9}, "mean_interband_ε2_from_800_to_2500_nm": 48}, "structure": {"cell": {"a": 10.185, "c": 3.505}, "sites": [["Mg", "8h", 0.3522, 0.3522, 0], ["Mg", "8i", 0.3293, 0, 0], ["Ru", "2a", 0, 0, 0]], "relaxed_in": "r²SCAN", "starting_structure": "a calculated one from the Alexandria database"}, "ground_state": {"method": "r²SCAN", "program": "dft", "energy_above_hull_meV_per_atom": 47, "magnetic_order": "none"}, "notes_on_the_results": {"notes": ["The free electrons' plasma energy is 4.10 eV (3.8 across c and 4.6 along c). The plasmon is given for light polarised along c, where the crystal conducts best. That polarisation's ε₁ first rises through zero at 1.11 eV, but with an ε₂ of 21 that is too damped to count as a plasmon. The lowest zero that is sharp, or has little loss, is the plasmon at 12.17 eV.", "Up to 8 eV, the mean ε₂ of the transitions between bands has a local peak of 83 at 0.5 eV. For light polarised along c, the ε₂ of the transitions between bands is already over 1 at 0.3 eV, the lowest energy that is looked at, so no onset is given. A clear window, in which it stays under 1 just above the plasmon, is looked for only where the plasmon lies under 5 eV.", "At 633 nm, depending on the polarisation, it reflects 70% across c and 64% along c, a contrast of 7 points by the unrounded values.", "The absorption of a small sphere of it in water has no strong, clear peak between 0.5 and 5 eV, but rises to 233 μm² per μm³ by 5 eV. The sphere's plasmon needs ε₁ near −3.5 and a small ε₂.", "From 1.11 eV to 1.85 eV, ε₁ is negative for one polarisation and positive for another, and that is the widest of several such stretches. But to count as hyperbolic it has to be larger in size than ε₂ in both, and no such range is 0.05 eV wide. Within that stretch it comes nearest at 1.17 eV, where ε is −8.4 + 38i across c and 5.4 + 22i along c."]}, "run_times": {"this_property": ["r²SCAN single point with independent-particle optics (9 atoms, 375 k-points, 107 bands, k·p interpolation between the k-points): 67 s on 4 vCPUs (AMD EPYC)."]}}